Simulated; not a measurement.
{"formula": "In2Ta3Cl9", "space_group": "C2/m", "property": "dielectric response", "method": {"name": "r²SCAN perturbation theory for the field, and r²SCAN+rVV10 finite displacements for the vibrations, at 0 K", "program": "dft", "known_error": "In our tests against measurements, in r²SCAN, electronic permittivities over 5, in transition metals' compounds, were typically 16% too high (12 crystals), and static ones under 20 in those compounds were 13% off (10, mostly measured at room temperature)."}, "notes": ["In our tests on crystals that have gaps under 1.5 eV and no Pb or Bi, the electronic permittivity was up to 40% off.", "The indices and the reflectance, at normal incidence, hold well below the gap and above the vibrations, and the polarisability is by Clausius and Mossotti's relation. A single permittivity is a mean over directions, and the single index and the reflectance follow from the mean electronic permittivity. The principal indices are listed lowest first, and the birefringence is their spread.", "Tensors have x along a and y in the plane of a and b, and a Born tensor is that of the atom at its site's listed position, with a row for each direction of the field. An element's sites are numbered in the structure's order.", "The listed frequencies are harmonic, at Γ and transverse, with each degenerate set given once. Stability away from Γ wasn't calculated.", "The values leave out spin–orbit coupling.", "The remaining notes are on the crystal's structure and ground state.", "The gap of a halide in r²SCAN+rVV10 is typically 25 to 35% too narrow, by our tests.", "With spin–orbit coupling a gap in r²SCAN+rVV10 is usually too narrow, so it needn't be nearer the real one than the gap without."], "caution": "Some of these results are doubtful; see the notes after them.", "structure": {"cell": {"a": 11.067, "b": 14.834, "c": 9.483, "beta": 117.2}, "sites": [["In", "8j", 0.1007, 0.1477, 0.34], ["Ta", "4i", 0.3992, 0, 0.1345], ["Ta", "8j", 0.1274, 0.4035, 0.1417], ["Cl", "4g", 0, 0.2686, 0], ["Cl", "4i", 0.1908, 0, 0.6609], ["Cl", "4i", 0.2698, 0, 0.3022], ["Cl", "8j", 0.033, 0.3838, 0.3294], ["Cl", "8j", 0.2096, 0.2218, 0.6745], ["Cl", "8j", 0.2288, 0.1163, 0.9908]], "relaxed_in": "r²SCAN+rVV10", "starting_structure": "a calculated one from the Materials Project"}, "values": {"static_permittivity": 10.7, "electronic_permittivity": 5.04, "ionic_permittivity": 5.65, "refractive_index": 2.24, "principal_refractive_indices": [2.219, 2.255, 2.259], "birefringence": 0.041, "reflectance_below_the_gap": 0.147, "electronic_polarisability_Å3_per_formula_unit": 47.4, "static_permittivity_tensor": [[9.76, 0, -0.07], [0, 12.4, 0], [-0.07, 0, 9.96]], "electronic_permittivity_tensor": [[4.96, 0, 0.07], [0, 5.1, 0], [0.07, 0, 5.05]], "born_charges_e": [{"site": "In", "mean": 2.15, "tensor": [[2.17, -0.18, 0.1], [0.04, 2.25, -0.12], [-0.04, -0.01, 2.02]]}, {"site": "Ta1", "mean": 2.15, "tensor": [[2.89, 0, -0.98], [0, 1.48, 0], [-0.96, 0, 2.09]]}, {"site": "Ta2", "mean": 1.89, "tensor": [[1.43, -0.43, 0.34], [-0.48, 2.27, -0.78], [0.61, -0.9, 1.97]]}, {"site": "Cl1", "mean": -0.99, "tensor": [[-0.21, 0, -0.15], [0, -2.0, 0], [-0.19, 0, -0.77]]}, {"site": "Cl2", "mean": -1.06, "tensor": [[-0.78, 0, -0.72], [0, -0.8, 0], [-0.85, 0, -1.6]]}, {"site": "Cl3", "mean": -1.58, "tensor": [[-2.62, 0, 1.08], [0, -1.19, 0], [1.1, 0, -0.94]]}, {"site": "Cl4", "mean": -0.85, "tensor": [[-0.53, -0.01, 0.27], [-0.01, -0.86, 0.7], [0.27, 0.74, -1.16]]}, {"site": "Cl5", "mean": -1.58, "tensor": [[-1.27, -0.26, -0.3], [-0.24, -1.74, 0.53], [-0.26, 0.44, -1.73]]}, {"site": "Cl6", "mean": -0.86, "tensor": [[-1.42, 0.57, -0.03], [0.73, -0.66, 0.19], [-0.13, 0.23, -0.49]]}], "infrared_active_frequencies_cm-1": [41, 47, 51, 56, 60, 61, 106, 112, 115, 118, 128, 136, 137, 141, 144, 145, 148, 151, 158, 160, 173, 184, 185, 188, 203, 204, 214, 241, 243, 244, 265, 269, 271, 294, 307, 314, 317, 321, 321], "permittivity_that_each_adds": [1.22, 0.17, 0.35, 0.88, 0.32, 0.61, 0.09, 0.02, 0.01, 0.04, 0.0, 0.21, 0.25, 0.11, 0.06, 0.0, 0.13, 0.01, 0.03, 0.05, 0.07, 0.03, 0.03, 0.02, 0.17, 0.13, 0.25, 0.0, 0.0, 0.0, 0.0, 0.0, 0.03, 0.08, 0.09, 0.07, 0.03, 0.08, 0.0], "other_optical_frequencies_cm-1": [29, 39, 43, 48, 52, 59, 60, 69, 70, 110, 119, 123, 125, 126, 131, 139, 139, 144, 149, 150, 155, 157, 159, 160, 160, 169, 191, 199, 200, 228, 229, 256, 260, 262, 266, 269, 296, 310, 311, 328, 330, 338], "highest_polar_longitudinal_frequency_cm-1": 330}, "ground_state": {"method": "r²SCAN+rVV10", "program": "dft", "energy_above_hull_meV_per_atom": 0, "magnetic_order": "none"}, "notes_on_the_results": {"notes": ["The least direct gap is only 1.40 eV in r²SCAN+rVV10, whose gaps are usually too narrow, so the electronic permittivity and the figures that grow with it may be too large. In our tests r²SCAN's ε∞ was 7% above measurement in GaAs, but 29% in Cu₂O, whose band edge has d states.", "Of the 5.65 that the ions add to the mean permittivity, 1.22 comes from the vibration at 41 cm⁻¹ (kinetic energy 83% In and 11% Ta), 0.88 from that at 56 cm⁻¹ (74% In and 17% Ta) and 0.61 from that at 61 cm⁻¹ (85% In). The polar vibrations' mean frequency, weighted by what each adds and taken over inverse squares, is 60 cm⁻¹.", "The lowest optical vibration's kinetic energy is 87% In, and the highest one's 88% Cl and 12% Ta.", "The structure's symmetry forbids piezoelectricity."]}, "run_times": {"this_property": ["r²SCAN+rVV10 finite-difference Γ-point phonons with their ground state (28 atoms, 36 k-points): 14 min on 16 vCPUs (Intel Xeon).", "r²SCAN DFPT permittivity and Born charges with their ground state (28 atoms, 36 k-points, further k-points of its own for the field's response): 64 s on 16 vCPUs (Intel Xeon).", "Together these used 4.1 vCPU-hours."]}}